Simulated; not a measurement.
{"series": "Ions by the loss of Et from RuEt(CO)ₙ, in the gas", "what_changes": "the number of CO ligands, n", "about": "These values are gathered from the members' own records, and the series may have further members that aren't given here. A pair of members is compared in the methods that have both. The methods disagree on it if two put it in opposite orders, each by more than any stated margin, and it's otherwise too close to tell if one is within that margin. Signs are counted likewise. A percentage is null where the mean size is within the margin. Agreement between methods doesn't show that they're right.", "quantities": [{"quantity": "the threshold at 0 K of dissociative attachment, with the electron on what is lost, in eV", "methods_and_checks": ["A threshold is the least energy that an electron has to bring for the parts at rest, with no barrier or resonance calculated, and a negative one means that the step gives out energy. Single points in PySCF, in a triple-zeta basis with diffuse functions (quadruple zeta for CCSD(T)), on ωB97X-D3(BJ) structures, with a shared spin–orbit shift and, unless the value is vertical, zero-point energy. A member may never have been made. Each ion has the lowest form that any start reached. Other isomers weren't searched for, and may lie lower. Thresholds of attachment aren't checked against measurements."], "members": [{"member": "e⁻ + RuEt → Ru + C2H5⁻", "note": "One start of RuEt rearranged or fell apart, and ended 0.5 eV lower in the search's def2-SVP. The values are for the intact form. One determinant may give only part of the spin–orbit lowering of the free Ru, so thresholds that produce it may be too high.", "ωB97M-V": 2.39, "PBE0-D3(BJ)": 2.44, "r²SCAN-D4": 2.53, "B2GP-PLYP-D3(BJ)": 2.43, "CCSD(T)": 2.33}, {"member": "e⁻ + RuEt(CO) → Ru(CO) + C2H5⁻", "note": "RuEt(CO) has 1 further Ru–H contact at a bonding distance (1.97 Å).", "ωB97M-V": 2.66, "PBE0-D3(BJ)": 2.77, "r²SCAN-D4": 2.81, "B2GP-PLYP-D3(BJ)": 2.85, "CCSD(T)": 2.79}, {"member": "e⁻ + RuEt(CO)2 → Ru(CO)2 + C2H5⁻", "note": "RuEt(CO)2 has 1 further Ru–H contact at a bonding distance (1.87 Å).", "ωB97M-V": 2.87, "PBE0-D3(BJ)": 2.94, "r²SCAN-D4": 2.89, "B2GP-PLYP-D3(BJ)": 2.72, "CCSD(T)": 2.71}], "agreement": {"margin": 0.05, "all methods": {"on_each_member's_sign": {"agree": 3, "disagree": 0}, "on_each_pair's_order": {"agree": 2, "disagree": 1}}, "PBE0-D3(BJ) against ωB97M-V": {"on_each_member's_sign": {"agree": 3, "disagree": 0}, "on_each_pair's_order": {"agree": 3, "disagree": 0}, "mean_difference": 0.0767, "mean_absolute_difference_as_percent_of_the_mean_size": 2.9, "mean_absolute_difference_in_changes_between_members_as_percent_of_their_mean_size": 12.5}, "r²SCAN-D4 against ωB97M-V": {"on_each_member's_sign": {"agree": 3, "disagree": 0}, "on_each_pair's_order": {"agree": 3, "disagree": 0}, "mean_difference": 0.103, "mean_absolute_difference_as_percent_of_the_mean_size": 3.9, "mean_absolute_difference_in_changes_between_members_as_percent_of_their_mean_size": 27.1}, "B2GP-PLYP-D3(BJ) against ωB97M-V": {"on_each_member's_sign": {"agree": 3, "disagree": 0}, "on_each_pair's_order": {"agree": 2, "disagree": 1}, "mean_difference": 0.0267, "mean_absolute_difference_as_percent_of_the_mean_size": 4.8, "mean_absolute_difference_in_changes_between_members_as_percent_of_their_mean_size": 70.8}, "CCSD(T) against ωB97M-V": {"on_each_member's_sign": {"agree": 3, "disagree": 0}, "on_each_pair's_order": {"agree": 2, "disagree": 1}, "mean_difference": -0.03, "mean_absolute_difference_as_percent_of_the_mean_size": 4.4, "mean_absolute_difference_in_changes_between_members_as_percent_of_their_mean_size": 60.4}}}, {"quantity": "the threshold at 0 K of dissociative ionisation, in eV", "methods_and_checks": ["A threshold is the least energy that an electron has to bring for the parts at rest, with no barrier or resonance calculated, and a negative one means that the step gives out energy. Single points in PySCF, in a triple-zeta basis with diffuse functions (quadruple zeta for CCSD(T)), on ωB97X-D3(BJ) structures, with a shared spin–orbit shift and, unless the value is vertical, zero-point energy. A member may never have been made. Each ion has the lowest form that any start reached. Other isomers weren't searched for, and may lie lower. The check that follows covers only the members that are marked as within it. On 16 measured thresholds of dissociative ionisation (of halomethanes, three hydrides and three carbonyls), ωB97M-V is off by a mean of 0.25 eV (2.1%), which passes the limit of 3% that was set beforehand, as do its trends."], "members": [{"member": "e⁻ + RuEt → Ru⁺ + C2H5 + 2 e⁻", "note": "One start of RuEt rearranged or fell apart, and ended 0.5 eV lower in the search's def2-SVP. The values are for the intact form. One determinant may give only part of the spin–orbit lowering of the free Ru⁺, so thresholds that produce it may be too high.", "ωB97M-V": 9.03, "PBE0-D3(BJ)": 9.36, "r²SCAN-D4": 9.6, "B2GP-PLYP-D3(BJ)": 9.24, "CCSD(T)": 9.32}, {"member": "e⁻ + RuEt(CO) → Ru(CO)⁺ + C2H5 + 2 e⁻", "note": "RuEt(CO) has 1 further Ru–H contact at a bonding distance (1.97 Å). CCSD(T) is unsure, since its triples move it by 0.70 eV for this value.", "ωB97M-V": 9.81, "PBE0-D3(BJ)": 9.97, "r²SCAN-D4": 10.16, "B2GP-PLYP-D3(BJ)": 10.19, "CCSD(T)": 10.1}, {"member": "e⁻ + RuEt(CO)2 → Ru(CO)2⁺ + C2H5 + 2 e⁻", "note": "RuEt(CO)2 has 1 further Ru–H contact at a bonding distance (1.87 Å).", "ωB97M-V": 9.83, "PBE0-D3(BJ)": 9.99, "r²SCAN-D4": 10.05, "B2GP-PLYP-D3(BJ)": 10.2, "CCSD(T)": 10.12}], "agreement": {"margin": 0.05, "all methods": {"on_each_member's_sign": {"agree": 3, "disagree": 0}, "on_each_pair's_order": {"agree": 2, "disagree": 0, "too_close_to_tell": 1}}, "PBE0-D3(BJ) against ωB97M-V": {"on_each_member's_sign": {"agree": 3, "disagree": 0}, "on_each_pair's_order": {"agree": 2, "disagree": 0, "too_close_to_tell": 1}, "mean_difference": 0.217, "mean_absolute_difference_as_percent_of_the_mean_size": 2.3, "mean_absolute_difference_in_changes_between_members_as_percent_of_their_mean_size": 21.2}, "r²SCAN-D4 against ωB97M-V": {"on_each_member's_sign": {"agree": 3, "disagree": 0}, "on_each_pair's_order": {"agree": 2, "disagree": 0, "too_close_to_tell": 1}, "mean_difference": 0.38, "mean_absolute_difference_as_percent_of_the_mean_size": 4.0, "mean_absolute_difference_in_changes_between_members_as_percent_of_their_mean_size": 43.7}, "B2GP-PLYP-D3(BJ) against ωB97M-V": {"on_each_member's_sign": {"agree": 3, "disagree": 0}, "on_each_pair's_order": {"agree": 2, "disagree": 0, "too_close_to_tell": 1}, "mean_difference": 0.32, "mean_absolute_difference_as_percent_of_the_mean_size": 3.3, "mean_absolute_difference_in_changes_between_members_as_percent_of_their_mean_size": 21.2}, "CCSD(T) against ωB97M-V": {"on_each_member's_sign": {"agree": 3, "disagree": 0}, "on_each_pair's_order": {"agree": 2, "disagree": 0, "too_close_to_tell": 1}, "mean_difference": 0.29, "mean_absolute_difference_as_percent_of_the_mean_size": 3.0, "mean_absolute_difference_in_changes_between_members_as_percent_of_their_mean_size": 0.0}}}, {"quantity": "the threshold at 0 K of dissociative attachment, with the electron on what remains, in eV", "methods_and_checks": ["A threshold is the least energy that an electron has to bring for the parts at rest, with no barrier or resonance calculated, and a negative one means that the step gives out energy. Single points in PySCF, in a triple-zeta basis with diffuse functions (quadruple zeta for CCSD(T)), on ωB97X-D3(BJ) structures, with a shared spin–orbit shift and, unless the value is vertical, zero-point energy. A member may never have been made. Each ion has the lowest form that any start reached. Other isomers weren't searched for, and may lie lower. Thresholds of attachment aren't checked against measurements."], "members": [{"member": "e⁻ + RuEt → Ru⁻ + C2H5", "note": "One start of RuEt rearranged or fell apart, and ended 0.5 eV lower in the search's def2-SVP. The values are for the intact form. One determinant may give only part of the spin–orbit lowering of the free Ru⁻, so thresholds that produce it may be too high.", "ωB97M-V": 1.2, "PBE0-D3(BJ)": 1.28, "r²SCAN-D4": 1.25, "B2GP-PLYP-D3(BJ)": 1.23, "CCSD(T)": 1.08}, {"member": "e⁻ + RuEt(CO) → Ru(CO)⁻ + C2H5", "note": "RuEt(CO) has 1 further Ru–H contact at a bonding distance (1.97 Å). In the reference determinant of CCSD(T), Ru(CO)⁻ is a mixture of spins (⟨S²⟩ is 1.14, against 0.75 for a pure doublet), which makes CCSD(T) and B2GP-PLYP-D3(BJ) less sure.", "ωB97M-V": 1.5, "PBE0-D3(BJ)": 1.35, "r²SCAN-D4": 1.17, "B2GP-PLYP-D3(BJ)": 1.44, "CCSD(T)": 1.24}, {"member": "e⁻ + RuEt(CO)2 → Ru(CO)2⁻ + C2H5", "note": "RuEt(CO)2 has 1 further Ru–H contact at a bonding distance (1.87 Å).", "ωB97M-V": 1.44, "PBE0-D3(BJ)": 1.18, "r²SCAN-D4": 0.95, "B2GP-PLYP-D3(BJ)": 1.01, "CCSD(T)": 1.16}], "agreement": {"margin": 0.05, "all methods": {"on_each_member's_sign": {"agree": 3, "disagree": 0}, "on_each_pair's_order": {"agree": 1, "disagree": 2}}, "PBE0-D3(BJ) against ωB97M-V": {"on_each_member's_sign": {"agree": 3, "disagree": 0}, "on_each_pair's_order": {"agree": 2, "disagree": 1}, "mean_difference": -0.11, "mean_absolute_difference_as_percent_of_the_mean_size": 11.8, "mean_absolute_difference_in_changes_between_members_as_percent_of_their_mean_size": 113.3}, "r²SCAN-D4 against ωB97M-V": {"on_each_member's_sign": {"agree": 3, "disagree": 0}, "on_each_pair's_order": {"agree": 1, "disagree": 2}, "mean_difference": -0.257, "mean_absolute_difference_as_percent_of_the_mean_size": 21.0, "mean_absolute_difference_in_changes_between_members_as_percent_of_their_mean_size": 180.0}, "B2GP-PLYP-D3(BJ) against ωB97M-V": {"on_each_member's_sign": {"agree": 3, "disagree": 0}, "on_each_pair's_order": {"agree": 2, "disagree": 1}, "mean_difference": -0.153, "mean_absolute_difference_as_percent_of_the_mean_size": 12.6, "mean_absolute_difference_in_changes_between_members_as_percent_of_their_mean_size": 153.3}, "CCSD(T) against ωB97M-V": {"on_each_member's_sign": {"agree": 3, "disagree": 0}, "on_each_pair's_order": {"agree": 3, "disagree": 0}, "mean_difference": -0.22, "mean_absolute_difference_as_percent_of_the_mean_size": 15.9, "mean_absolute_difference_in_changes_between_members_as_percent_of_their_mean_size": 53.3}}}]}